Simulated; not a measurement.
{"film": "amorphous In–Ga–Zn oxide (In:Ga:Zn = 2:1:3)", "defect": "an oxygen vacancy", "method": "Plane-wave PAW DFT in VASP 6.6.1, with the potentials In_d, Ga_d_GW, Zn, O and H, at 450 eV, in a periodic amorphous cell of about 72 metal atoms, made self-consistent at the one k-point (¼, ¼, ¼). Each run begins with a rough one in PBEsol, which in a charged cell gives a BRMIX warning, as it starts from neutral atoms. Every run is a single point at a structure that r²SCAN relaxed in our DFT code, in a cell that a learned potential had quenched. A defect's structure is a minimum from a search about one site. It needn't be the lowest there, nor its charge the stable one. The cell has one defect for about 100 O, and a uniform background cancels any charge. Its O are matched to the perfect film's by the least movement, which also names any vacant site, and a distance from the defect is from the nearest of that site and its H. The O K edge is the absorption of X-rays by one O's 1s electron, in the dipole approximation, as the mean of three polarisations. The cell is made self-consistent, without spin, with a whole 1s electron or half of one taken from that O and from the cell, in the meta-GGA r²SCAN or LAK. With that density held, the empty levels are found at four special k-points. A line's energy is its level, plus the cost in total energy of the whole hole in the same functional, plus one constant for each method, which puts crystalline ZnO's highest peak at 537.6 eV, the median of seven published spectra, which span 1.1 eV. Lines are Gaussians, 1 eV wide at half height, and there are no vibrations or excitations of a second electron. Everything is for 528 to 548 eV. The edge is where the cross-section first reaches 0.25 Mb, the mean energy is weighted by it, and a peak is a maximum that stands out by 3% of the highest. An initial-state shift is the depth of r²SCAN's 1s level with no hole, less the mean in the perfect cell. For that, the levels of the half of the atoms that lie furthest from the defect are aligned with the perfect cell's. The O is the hydroxyl's, or at a vacancy the one within 4 Å whose level the vacancy changes most, up or down. It's compared with the O at the same site of the perfect film. A film's spectrum would be the mean over all its O. The initial-state shifts aren't corrected for the charged defect's periodic images or background. In, Ga and Zn count as bonded to O within 2.65, 2.35 and 2.5 Å, and to H within 2.45, 2.2 and 2.25, and H to O within 1.3.", "film's_making": "The film is modelled by 7 cubic, periodic and stoichiometric cells of 162 atoms, with no surface and no hydrogen of their own. A learned potential cooled each from a melt, at 10 K/ps from 1,900 to 700 K, at no pressure. 3 more of this film's cells were dropped for beginning to crystallise. r²SCAN relaxed the cells to zero pressure, though a cube keeps a shear stress of about 1 GPa, and aged them: it put a vacancy (neutral, and +2) or a proton at each O, or a hydride beside each metal atom, relaxed, undid that and relaxed again, and kept any form that was over 0.04 eV lower with no O–O or metal–metal bond. A wider search can still find lower ones. A sputtered or ALD film isn't made so, and its structure may differ.", "known_errors": "At three sites in r²SCAN with a whole hole, a 3×3×3 mesh in place of the four k-points changed the cross-section by 1% on average, and moved the edge and peaks by at most 0.1 eV, though a faint peak can come or go. No larger cell was tried, and no second code has repeated a spectrum.", "lab_check": "Six measured peaks of crystalline β-Ga₂O₃, In₂O₃ and Mg(OH)₂ were compared with our nearest ones. On the scale that we had fixed beforehand, from the highest peaks of ZnO and MgO, r²SCAN's with a whole hole were 1.0 eV off on average, or 30% of the peaks' spacing, which misses our bar of 15%. That matched different peaks of MgO, so after seeing the spectra we set the scale here on ZnO alone. On it the miss is 0.5 eV (15%) with a whole hole in either functional, which is no fresh test. Half a hole does as well on the oxides, but gives no separate first peak in the hydroxide. The heights weren't checked, and we found no measured spectrum of a film like these or of a defect.", "series": "O K edges: oxygen vacancies in amorphous In–Ga–Zn oxide (In:Ga:Zn = 2:1:3)", "cell": {"name": "cell 6, site 119", "atoms_with_no_defect": "In24 Ga12 Zn36 O90", "side_Å": 12.56, "film's_density_g/cm³": 6.06}, "charge": "+2", "metals_about_the_vacant_site_in_the_perfect_film": "In3Zn", "atoms_within_4_Å_of_the_defect_or_described_below,_by_their_numbers_in_this_cell,_xyz_in_Å": "the vacant site: 0.00 0.00 0.00; O 79: 0.89 0.05 -1.40; O 92: 0.24 0.88 1.96; In 10: 0.22 -1.94 -0.99; Zn 40: 1.92 0.89 1.03; In 11: -0.20 1.91 -1.45; In 20: -1.18 -0.72 2.09; O 80: 0.25 -2.27 1.42; O 122: -1.94 -1.64 -0.99; Zn 66: -2.76 0.10 -0.60; O 139: -2.54 0.63 1.27; O 141: 1.55 2.53 -0.22; O 140: -2.02 1.19 -2.11; Zn 63: -1.49 2.22 1.84; O 93: 3.21 -0.58 0.78; O 119: -1.28 3.19 0.16; Zn 39: 2.42 0.22 -2.66; O 136: 2.14 -2.88 -0.59; In 17: 2.43 -2.46 1.59; Zn 50: -2.47 -3.10 0.30; Zn 52: 3.57 -1.49 -0.93", "O": "atom 80", "is": "the most changed O within 4 Å", "neighbours_(and_how_many_O_each_metal_has)": "Ga at 1.92 Å (4 O), In at 2.19 Å (6 O), In at 2.21 Å (5 O), In at 2.43 Å (6 O)", "from_the_defect_Å": 2.69, "in_the_perfect_film": "Ga at 1.84 Å (4 O), In at 2.08 Å (6 O), In at 2.17 Å (6 O)", "moved_from_there_Å": 0.33, "initial-state_shift_in_r²SCAN_eV": 0.83, "of_which_the_change_from_the_perfect_film_eV": 0.78, "absorption_in_the_perfect_film": {"cross-section_in_Mb_at_every_0.5_eV_from_528_eV": {"r²SCAN, whole hole": "0.00 0.00 0.00 0.00 0.00 0.01 0.05 0.11 0.25 0.50 0.80 1.02 1.23 1.07 0.74 0.57 0.53 0.58 0.68 0.79 0.86 0.78 0.64 0.51 0.44 0.44 0.45 0.42 0.41 0.43 0.44 0.44 0.43 0.41 0.38 0.34 0.32 0.33 0.36 0.38 0.39", "r²SCAN, half a hole": "0.00 0.00 0.00 0.00 0.01 0.04 0.08 0.16 0.31 0.48 0.62 0.91 1.22 1.18 0.90 0.69 0.63 0.71 0.83 0.98 1.01 0.92 0.80 0.66 0.59 0.58 0.55 0.53 0.55 0.54 0.53 0.52 0.50 0.48 0.43 0.38 0.37 0.40 0.42 0.43 0.44", "LAK, whole hole": "0.00 0.00 0.00 0.00 0.00 0.01 0.05 0.11 0.24 0.49 0.77 0.99 1.21 1.06 0.74 0.56 0.51 0.55 0.65 0.76 0.83 0.76 0.62 0.50 0.43 0.42 0.43 0.41 0.40 0.43 0.45 0.44 0.42 0.39 0.38 0.35 0.32 0.33 0.36 0.38 0.38"}, "peaks_in_eV_(and_Mb)": {"r²SCAN, whole hole": "534.0 (1.23), 538.0 (0.86), 543.3 (0.44)", "r²SCAN, half a hole": "534.2 (1.25), 537.8 (1.02)", "LAK, whole hole": "534.1 (1.21), 538.0 (0.83), 543.0 (0.45)"}, "edge_eV": {"r²SCAN, whole hole": 532.01, "r²SCAN, half a hole": 531.83, "LAK, whole hole": 532.02}, "mean_energy_eV": {"r²SCAN, whole hole": 538.57, "r²SCAN, half a hole": 538.77, "LAK, whole hole": 538.58}}, "absorption_with_the_defect": {"cross-section_in_Mb_at_every_0.5_eV_from_528_eV": {"r²SCAN, whole hole": "0.00 0.00 0.00 0.00 0.00 0.00 0.01 0.06 0.25 0.59 1.01 1.32 1.36 1.16 0.87 0.66 0.54 0.53 0.58 0.64 0.69 0.72 0.66 0.58 0.49 0.40 0.39 0.41 0.38 0.33 0.33 0.31 0.29 0.29 0.32 0.34 0.34 0.33 0.33 0.35 0.38", "r²SCAN, half a hole": "0.00 0.00 0.00 0.00 0.00 0.01 0.05 0.14 0.32 0.58 0.89 1.14 1.36 1.39 1.19 0.88 0.70 0.69 0.75 0.81 0.89 0.90 0.85 0.73 0.58 0.51 0.53 0.52 0.47 0.45 0.39 0.35 0.34 0.35 0.38 0.38 0.36 0.35 0.37 0.40 0.41", "LAK, whole hole": "0.00 0.00 0.00 0.00 0.00 0.00 0.01 0.07 0.26 0.60 1.00 1.29 1.33 1.14 0.86 0.65 0.52 0.50 0.54 0.60 0.65 0.70 0.66 0.57 0.48 0.38 0.36 0.39 0.37 0.33 0.32 0.31 0.29 0.29 0.31 0.33 0.34 0.33 0.32 0.34 0.38"}, "peaks_in_eV_(and_Mb)": {"r²SCAN, whole hole": "533.8 (1.38), 538.4 (0.72)", "r²SCAN, half a hole": "534.3 (1.41), 538.3 (0.91)", "LAK, whole hole": "533.8 (1.34), 538.5 (0.70)"}, "edge_eV": {"r²SCAN, whole hole": 532.0, "r²SCAN, half a hole": 531.83, "LAK, whole hole": 531.97}, "mean_energy_eV": {"r²SCAN, whole hole": 538.12, "r²SCAN, half a hole": 538.25, "LAK, whole hole": 538.12}}, "change_from_the_perfect_film_eV": {"edge": {"r²SCAN, whole hole": -0.01, "r²SCAN, half a hole": 0.01, "LAK, whole hole": -0.04}, "mean energy": {"r²SCAN, whole hole": -0.45, "r²SCAN, half a hole": -0.52, "LAK, whole hole": -0.46}}, "run_times": ["r²SCAN ground state, with core levels and field gradients, in VASP, 2 runs (161 to 162 atoms): 612 to 712 s each on 16 vCPUs (AMD EPYC, Intel Xeon).", "r²SCAN single point with a core hole, and its absorption at that density, in VASP, 2 runs (161 to 162 atoms): 1,788 to 3,006 s each on 16 vCPUs (AMD EPYC).", "r²SCAN single point with half a core hole, and its absorption at that density, in VASP, 2 runs (161 to 162 atoms): 2,180 to 2,682 s each on 16 vCPUs (AMD EPYC).", "LAK single point with a core hole, and its absorption at that density, in VASP, 2 runs (161 to 162 atoms): 2,462 to 2,581 s each on 16 vCPUs (AMD EPYC, Intel Xeon).", "LAK ground state, with core levels and field gradients, in VASP, 2 runs (161 to 162 atoms): 702 to 703 s each on 16 vCPUs (AMD EPYC)."]}